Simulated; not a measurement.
{"material": "amorphous Si₄O₅N₂", "defect": "Ga in place of Si", "method": "These results are calculated by density functional theory, in the hybrid HSE06 unless a key names another functional. The film is modelled by 6 periodic cells, with no surface, which were chosen from 32 for a low energy, a wide gap and few dangling bonds. First learned NEP potentials quenched them from the melt at about 4 K/ps and a chosen density, with springs against gas molecules, and the learned PET-MAD-S 1.6 annealed those. r²SCAN then aged each by keeping whichever of over 100 local disturbances lowered it, and r²SCAN+rVV10 relaxed it to zero stress. Plain r²SCAN then relaxed its atoms once more. Each site is a random Si atom of a cell. The film only relaxes about the defect, and isn't melted or annealed with it, so an impurity that was there during growth may be bonded otherwise. Our plane-wave PAW DFT code relaxed each charge at fixed volume and spin, first in r²SCAN (500 eV) from distorted starts and from the neighbouring charges' structures, and then in HSE06 (450 eV) from the best of those, at the k-point (¼, ¼, ¼), with Γ too for the band edges. Spin–orbit coupling and zero-point motion are left out. Charged cells have Kumagai and Oba's correction, and vertical levels that of Gake et al., both in our own code, with the film's dielectric constants from perturbation theory in r²SCAN, at Γ in one to three of its cells.", "known_error": "In our tests, mostly on vacancies, H and main-group guests in oxides and nitrides, a site's thermodynamic level in HSE06 moved by 0.05 eV in VASP at the same structures (root mean square), by 0.2 in a cell four times as large, and by 0.2 with 60% more starts, which moved a mean of six sites by 0.1. Most hardly moved, and a few by 1 eV or more. Those starts moved HSE06's vertical levels by 0.4 eV, and formation energies in both HSE06 and r²SCAN by 0.2, apart from two sites in Si₃N₄. Where we compared them, HSE06's gaps of such cells lay from about 1.5 eV under measured ones (SiO₂ and AlN) to about 1 over (Nb₂O₅), so whether a level near an edge is in a real film's gap isn't settled.", "check_against_measurements": "We found no measured level of an identified defect in an amorphous nitride. In HSE06, eleven vertical levels in amorphous oxides were 0.9 eV from measured absorption, photoemission and detrapping energies (root mean square), which misses our bar of 0.6, though an absorption also has the attraction that these leave out. The error in a change was 1.2 eV, against 2.1 for predicting none. HSE06's thermodynamic levels in two silicate glasses failed against redox potentials in melts: under 80% of pairs were in order, and changes were worse than predicting none. A melt compensates each charge and these cells don't, and the errors follow the defect's charge, by about 1 eV for each unit.", "warnings": ["Some of these results are doubtful; see the notes after them."], "definitions": "A level is the Fermi level at which two relaxed charges are equal in energy, whatever barrier lies between them. A vertical level keeps the atoms of its first charge, and has no attraction between electron and hole. Each method's edges are its own highest filled and lowest empty levels of the same cell with nothing added. They can be tail states, and they and the film's own traps can lie on the miscoordinated atoms that a fast quench leaves. U is the level at which a charge gains an electron less that at which it loses one. It is given only at sites where every carrier is on or beside the defect, and the spin on the Ga changes in both steps with no bond between anions made or broken, so its mean needn't be the difference of the mean levels. A carrier counts as spread if under about half of it lies in a sphere of 15 atoms' volume. So small a cell can't hold a shallow, hydrogen-like state. A state with no unpaired electron is spin-restricted. Each method has its own state of each charge, which is the lowest that it found, except that one with a spread carrier has to be 0.7 eV lower to count, and one with a carrier trapped elsewhere 0.5 eV. Charges that weren't tried can be lower, as the film itself can trap further carriers. A bond is any contact within 0.45 Å of the covalent radii's sum that no third atom bridges at over 80°. Formation energies have the Fermi level at the method's own valence edge, and exchange atoms with α-Ga and Si. They leave out what the glass itself gained, where undoing the defect shows a gain. If the Ga held all the change, its formal valence would be the charge plus 4. An atom's spin or share is that in its Voronoi cell.", "charges_tried": ["0", "−1", "−2"], "charges_left_out_as_too_large_for_the_cell": ["−3"], "site": "4 of 6", "place_angstrom": [10.08, 0.9, 9.03], "bonds_of_the_Si_that_was_there_in_r2scan": "O at 1.60, O at 1.60, O at 1.61, O at 1.64 Å", "the_host_cells_atoms_by_number_of_bonds_in_r2scan": {"N": {"3": 20}, "O": {"2": 50}, "Si": {"4": 40}}, "structure_before_relaxing_made_from_the_r2scan_host": {"lattice_angstrom": [[11.634, 0.081, 0.13], [0.072, 10.887, 0.218], [0.131, 0.229, 11.407]], "positions_angstrom": {"N1": [5.5, 7.4, 11.11], "N2": [5.78, 10.94, 4.86], "N3": [0.69, 7.97, 0.64], "N4": [2.12, 9.98, 9.23], "N5": [9.8, 7.62, 12.07], "N6": [10.91, 5.09, 2.33], "N7": [3.94, 0.5, 9.6], "N8": [4.57, 8.75, 9.26], "N9": [9.28, 4.69, 0.34], "N10": [4.95, 4.87, 10.03], "N11": [6.13, 4.45, 7.3], "N12": [11.59, 7.49, 3.46], "N13": [0.51, 0.34, 4.69], "N14": [11.84, 6.14, 11.01], "N15": [1.89, 5.86, 1.93], "N16": [-0.2, 3.01, 0.3], "N17": [7.74, 4.02, 9.64], "N18": [2.92, 6.78, 10.64], "N19": [6.68, 0.52, 10.71], "N20": [10.61, 3.16, 5.19], "O21": [3.92, 6.02, 3.93], "O22": [7.98, 4.08, 4.97], "O23": [8.92, 4.46, 7.3], "O24": [6.73, 4.95, 0.52], "O25": [9.63, 2.28, 8.35], "O26": [8.79, 9.92, 0.2], "O27": [10.57, 6.12, 5.68], "O28": [1.85, 9.17, 4.85], "O29": [2.54, 2.8, 7.56], "O30": [9.46, 2.97, 2.76], "O31": [3.2, 11.35, 3.69], "O32": [6.92, 0.56, 2.13], "O33": [2.06, 4.56, 9.42], "O34": [8.93, 7.74, 4.4], "O35": [6.54, 7.03, 8.44], "O36": [5.43, 2.13, 3.46], "O37": [8.08, 1.61, 4.38], "O38": [3.67, 5.8, 7.96], "O39": [4.35, 5.2, 1.32], "O40": [0.36, 2.37, 2.86], "O41": [11.3, 8.68, 9.73], "O42": [5.16, 6.63, 6.15], "O43": [5.59, 2.44, 9.02], "O44": [0.9, 9.08, 7.18], "O45": [1.57, 0.88, 11.17], "O46": [10.46, 4.46, 9.43], "O47": [3.73, 4.32, 5.83], "O48": [0.88, 5.04, 4.41], "O49": [5.04, 1.81, 0.3], "O50": [1.63, 2.74, 5.1], "O51": [3.3, 9.46, 11.58], "O52": [7.85, 8.63, 2.26], "O53": [4.09, 7.69, 2.33], "O54": [0.49, 4.34, 7.08], "O55": [3.92, 1.74, 5.64], "O56": [10.64, 1.11, 10.55], "O57": [4.25, 10.2, 7.05], "O58": [8.82, 10.91, 9.17], "O59": [4.41, 8.71, 4.84], "O60": [7.68, 6.39, 6.2], "O61": [1.29, 9.88, 2.48], "O62": [11.31, 11.01, 8.44], "O63": [7.36, 8.97, 9.81], "O64": [6.49, 8.84, 6.5], "O65": [10.79, 8.93, 5.56], "O66": [0.68, 2.49, 9.22], "O67": [7.64, 2.49, 0.63], "O68": [10.43, 9.51, 2.14], "O69": [8.31, 6.04, 2.57], "O70": [6.32, 7.25, 3.83], "Si71": [7.95, 4.17, 11.35], "Si72": [6.58, 1.28, 0.72], "Si73": [6.5, 7.27, 6.83], "Si74": [11.42, 4.7, 5.72], "Si75": [4.72, 7.48, 3.86], "Si76": [5.26, 1.36, 10.18], "Si77": [3.51, 6.12, 2.35], "Si78": [9.15, 8.89, 1.35], "Si79": [1.83, 10.48, 3.87], "Si80": [2.94, 2.93, 6.01], "Si81": [4.4, 1.12, 4.25], "Si82": [6.09, 8.05, 9.62], "Si83": [3.78, 10.1, 8.61], "Si84": [0.57, 9.61, 8.66], "Si85": [5.26, 9.67, 5.84], "Si86": [7.92, 10.36, 10.37], "Si87": [3.96, 8.17, 10.79], "Si88": [9.54, 5.86, 1.53], "Si89": [7.63, 4.78, 6.4], "Si90": [11.87, 8.76, 2.27], "Si91": [5.44, 5.73, 11.47], "Si92": [0.53, 9.64, 5.71], "Si93": [7.81, 7.39, 3.3], "Si94": [6.11, 3.98, 9.0], "Si95": [10.92, 4.71, 10.96], "Si96": [0.54, 5.82, 3.02], "Si97": [-0.7, 3.27, 1.98], "Si98": [10.47, 7.53, 4.8], "Si99": [3.39, 5.48, 9.53], "Si100": [2.67, 10.72, 10.69], "Si101": [0.36, 1.9, 10.71], "Si102": [11.21, 7.77, 11.09], "Si103": [0.3, 2.05, 4.48], "Si104": [6.72, 1.08, 3.67], "Si105": [1.36, 3.61, 8.29], "Si106": [9.04, 2.97, 4.35], "Si107": [9.17, 3.78, 8.72], "Si108": [1.47, 6.44, 0.34], "Si109": [4.63, 5.24, 6.79], "Ga110": [10.08, 0.9, 9.03]}}, "gap_in_hse06_ev": 5.61, "gap_in_r2scan_ev": 4.63, "levels": [{"charges": "0/−1", "above_valence_edge_in_hse06_ev": 1.55, "below_conduction_edge_in_hse06_ev": 4.06, "above_valence_edge_in_r2scan_ev": 0.93, "notes_on_hse06": ["Here a carrier lies mainly on the film's atoms beyond the defect's first neighbours at charge 0, in a trap that the film has anyway or that the defect made."]}, {"charges": "−1/−2", "above_valence_edge_in_hse06_ev": 6.12, "below_conduction_edge_in_hse06_ev": -0.51, "above_valence_edge_in_r2scan_ev": 5.33, "notes_on_hse06": ["Here it lies above the conduction edge, so charge −2 is at best metastable."]}], "vertical_levels": [{"from_charge": "−2", "to_charge": "−1", "above_valence_edge_in_hse06_ev": 3.44, "below_conduction_edge_in_hse06_ev": 2.16}], "states_in_hse06": [{"charge": "0", "unpaired_electrons": 1, "carriers": "some trapped elsewhere in the film", "lowest_of_the_charges_tried_at_fermi_levels": "below 1.55 eV", "formation_energy_in_r2scan_ev": 4.75, "bonds_of_the_added_Ga": "O at 1.77, O at 1.78, O at 1.81, O at 2.05 Å", "atoms_with_most_spin": [{"atom": "N13", "spin": 0.84, "from_the_added_atom_angstrom": 4.8, "bonds": "Si at 1.70, Si at 1.72 Å"}], "other_minima": [{"uncorrected_energy_over_this_in_hse06_ev": 1.0, "unpaired_electrons": 1}], "unpaired_electrons_tried_in_either_method": [1], "starts": {"HSE06": 3, "r²SCAN": 9}, "largest_force_ev_per_angstrom": 0.021, "relaxed_positions_of_atoms_that_moved_over_0.15_angstrom": {"N3": [0.73, 7.9, 0.77], "N13": [0.18, 0.7, 4.05], "N16": [-0.3, 2.95, 0.19], "N19": [6.83, 0.54, 10.58], "O28": [1.59, 9.92, 5.52], "O31": [3.1, 11.38, 3.84], "O40": [0.52, 2.8, 2.72], "O41": [11.34, 8.67, 9.9], "O44": [1.07, 8.27, 7.48], "O45": [1.78, 1.0, 11.16], "O49": [5.17, 1.78, 0.21], "O52": [7.93, 8.75, 2.28], "O56": [11.05, 0.73, 10.37], "O58": [8.86, 10.54, 8.96], "O61": [1.43, 9.61, 2.84], "O62": [11.57, 10.42, 7.88], "O63": [7.4, 8.84, 10.1], "O65": [10.79, 8.83, 5.8], "O70": [6.32, 7.42, 3.8], "Si76": [5.39, 1.34, 10.09], "Si79": [1.66, 10.64, 4.05], "Si84": [0.79, 9.23, 8.77], "Si86": [8.05, 10.29, 10.3], "Si90": [11.92, 8.69, 2.4], "Si92": [0.41, 9.34, 6.44], "Si97": [-0.74, 3.36, 1.85], "Si103": [0.33, 2.39, 4.28], "Ga110": [10.22, 0.7, 8.76]}}, {"charge": "−1", "unpaired_electrons": 0, "lowest_of_the_charges_tried_at_fermi_levels": "above 1.55 eV", "formation_energy_in_r2scan_ev": 5.69, "correction_included_in_hse06_ev": 0.29, "bonds_of_the_added_Ga": "O at 1.78, O at 1.79, O at 1.83, O at 1.93 Å", "unpaired_electrons_tried_in_either_method": [0], "starts": {"HSE06": 1, "r²SCAN": 9}, "largest_force_ev_per_angstrom": 0.042, "relaxed_positions_of_atoms_that_moved_over_0.15_angstrom": {"N13": [0.38, 0.41, 4.78], "N19": [6.81, 0.55, 10.6], "O23": [8.9, 4.6, 7.35], "O25": [9.52, 2.31, 8.18], "O28": [1.84, 9.37, 5.2], "O44": [0.99, 8.53, 7.26], "O45": [1.74, 0.96, 11.14], "O56": [10.94, 0.8, 10.38], "O58": [8.82, 10.62, 8.94], "O61": [1.31, 9.81, 2.68], "O62": [11.53, 10.63, 7.85], "O63": [7.35, 8.89, 10.01], "Si79": [1.72, 10.52, 4.08], "Si84": [0.71, 9.33, 8.6], "Si92": [0.46, 9.71, 6.1], "Ga110": [10.21, 0.75, 8.7]}}, {"charge": "−2", "unpaired_electrons": 1, "carriers": "on or beside the defect", "formation_energy_in_r2scan_ev": 11.02, "correction_included_in_hse06_ev": 1.31, "bonds_of_the_added_Ga": "O at 1.83, O at 1.83, O at 1.89 Å", "atoms_with_most_spin": [{"atom": "Ga110", "spin": 0.39}, {"atom": "Si84", "spin": 0.14, "from_the_added_atom_angstrom": 2.8, "bonds": "O at 1.67, O at 1.68, O at 1.70, N at 1.70 Å"}, {"atom": "O62", "spin": 0.12, "from_the_added_atom_angstrom": 2.5, "bonds": "Si at 1.65, Si at 1.70 Å"}, {"atom": "O56", "spin": 0.11, "from_the_added_atom_angstrom": 1.9, "bonds": "Si at 1.58, Ga at 1.89 Å"}], "unpaired_electrons_tried_in_either_method": [1], "starts": {"HSE06": 1, "r²SCAN": 11}, "largest_force_ev_per_angstrom": 0.013, "relaxed_positions_of_atoms_that_moved_over_0.15_angstrom": {"N13": [0.29, 0.56, 4.28], "N19": [6.81, 0.59, 10.6], "O28": [1.79, 9.39, 5.25], "O31": [3.14, 11.28, 3.85], "O40": [0.54, 2.79, 2.78], "O44": [1.1, 8.24, 7.54], "O45": [1.76, 1.01, 11.16], "O56": [10.79, 1.03, 10.81], "O58": [8.89, 10.59, 9.01], "O61": [1.43, 9.65, 2.7], "O62": [11.79, 10.46, 7.47], "O63": [7.31, 8.92, 10.04], "O65": [10.85, 8.66, 5.83], "Si79": [1.64, 10.54, 4.06], "Si84": [0.67, 9.43, 8.64], "Si92": [0.58, 9.18, 6.29], "Si103": [0.35, 2.17, 4.3], "Ga110": [10.35, 0.67, 9.01]}}], "notes_on_the_results": {"warnings": ["HSE06 often shares a hole between two O in silica, as at five of our six sites of Al there, where spin resonance finds it on one."]}}